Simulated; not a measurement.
{"property": "core-level binding energies and their shifts (XPS)", "surface": "bare Cu(111)", "species": "PCl3 (phosphorus trichloride), adsorbed whole. Its P is bonded to 1 Cu of the surface.", "structure_from": "r²SCAN+rVV10 in our DFT code relaxed it, after a search with a learned potential. It's the lowest structure found in which the adsorbate stays whole, but the search also met a lower product of a reaction. In that functional it lies at -1.16 eV from the clean slab and the free adsorbate.", "series": ["Core levels after adsorption of compounds of P on bare Cu(111), changing the ligands", "Core levels after adsorption of the compounds MCl3 on bare Cu(111), changing the central atom M", "Core levels after adsorption of PCl3 on the close-packed faces of bare metals, changing the metal", "Core levels after adsorption of PCl3 on the metals, nitrides and oxides that meet in selective deposition, changing the surface"], "slab": "The slab was cut from the bulk crystal, with 4 atomic layers. The lowest 2 are held at the bulk's places. Here its cell has 64 Cu, P and 3 Cl in all, on 0.88 nm², which makes 1.14 of the added species per nm².", "definition": "A binding energy is the energy that takes one electron out of that atom's core shell, with the other electrons relaxed and the nuclei held, as in the main line of an X-ray photoelectron spectrum (XPS). It counts from the Fermi level. For a shift from a gas, the clean face's work function is added. A shift is this line less the other, so that a positive one is a higher binding energy. Its initial-state part is the change in the depth of the shell's Kohn–Sham level without a hole, and its final-state part is the rest, which is negative where the hole is better screened. Satellites, multiplets and vibrations are left out.", "method": "Plane-wave PAW DFT in VASP 6.6.1, in r²SCAN, RPBE and PBEsol, all on that one structure, with a cutoff of 450 eV, real-space projectors, Gaussian smearing of 0.15 eV, a shifted 4×4 mesh, and the Coulomb kernel cut off across the vacuum. The PAW files are Cu, P_GW and Cl_GW. Each energy is the difference of two self-consistent total energies, with and without the hole (ΔSCF). The hole is spherical and has no spin, and the rest of the core is frozen. The runs have no spin. The electron goes to the Fermi level. Our own classical correction, for a charge and its mirror image with the calculated dipole, takes out the repulsion of the hole's periodic images. Charges are Bader's, from critic2, and count the hole's own. They're only a rough guide to a shift, since a hole makes its atom's basin swell, and the border between two atoms of one element moves easily. So a species' gain of Bader electrons overstates what the hole draws from the slab, most of all where its atom is bonded to the surface. A bond here is a distance within about 0.4 Å of the sum of two covalent radii.", "scale": "The calculation gives only differences, so each functional is made to match one measured line of each element, which no shift depends on: P 2p3/2 at 137.04 eV in PH3 gas (our estimate from the 136.87 eV of Perry et al., 1974, on a later calibration); Cl 2p3/2 at 207.39 eV in HCl gas (as given by Beach, 1985); Cu 2p3/2 at 932.7 eV from the Fermi level in copper (as given by the X-Ray Data Booklet).", "known_errors": "Our lab check was on faces of metals, clean and with atoms or small molecules. r²SCAN missed 19 measured shifts of the substrate's own top atoms by 0.07 eV on average, or 20% of their mean size (RPBE by 0.06 eV and PBEsol by 0.06 eV), and by 0.1 at most, and had the right sign in 15 of the 15 of 0.2 eV or more. It missed 34 binding energies by 0.20 eV on average, or 0.05% (RPBE by 0.26 eV and PBEsol by 0.27 eV), and by 0.7 at most. In a change of those from one species or surface to another it missed by 0.29 eV, or 23% of the changes' mean size. That met our own marks. It had no case like this one, with such a species on this sort of substrate, so these values' errors may be larger. On the molecules by which we chose the PAW files, r²SCAN's shifts differed on average from those of all-electron PySCF, whose whole core relaxes, by 0.25 eV for P (7%; 6 molecules; 0.10 eV in the final-state part alone), 0.09 eV for Cl (3%; 7 molecules; 0.03 eV in the final-state part alone) and 0.09 eV for Cu (16%; 3 molecules; 0.10 eV in the final-state part alone). In tests on Al, Cu or Ru, a line moved by 0.02 eV on average and 0.07 at most with the holes twice as far apart, at the same coverage (6 holes, in PBEsol); by 0.01 eV on average and 0.02 at most with a finer k-mesh (6 holes, in PBEsol); by 0.04 eV on average and 0.14 at most with a cutoff of 600 eV and exact projectors (6 holes, in r²SCAN). At the top of a tall species the holes' distance moved one by 0.11 eV. No thicker slab of a metal was tested. No shift of a surface species from a free molecule was checked against measurements, and such a one also has the error of the face's vacuum level. The lines are for this coverage, and include the field of the species in the other cells. In three PBEsol tests outside metals, a quarter of the coverage moved a line by 0.14 to 0.37 eV, or 14 to 27% of the species' change to the vacuum level. A line also depends on its structure: bonds 0.02 Å shorter moved one molecule's Hf 4f by 0.22 eV.", "substrate": {"about": "Its own lines are of a hole in a supercell of 64 atoms of the bulk crystal, at the slab's calculated lattice. The scales' crystals have lattices of their own, so even a pure metal's line can differ a little from the one that sets its scale.", "binding_energy_eV": {"Cu 2p3/2": {"r²SCAN": 932.8, "RPBE": 932.81, "PBEsol": 932.81}}, "clean_face's_work_function_eV": {"r²SCAN": 4.85, "RPBE": 4.61, "PBEsol": 4.92}, "work_function_with_the_species_in_r²SCAN_eV": 4.63}, "lines": [{"line": "P 2p3/2", "atom": "P1", "which_is": "P in PCl3, bonded to 3 Cl, and to Cu of the surface", "atoms_like_it_with_itself": 1, "bond_lengths_ang": {"Cl": [2.06, 2.06, 2.06], "surface Cu": [2.18]}, "height_over_the_clean_face's_outermost_heavy_atom_ang": 2.2, "binding_energy_eV": {"r²SCAN": 132.39, "RPBE": 132.22, "PBEsol": 132.24}, "shifts": [{"from": "free PCl3's P bonded to 3 Cl", "eV": {"r²SCAN": -2.62, "RPBE": -2.8, "PBEsol": -2.57}, "initial-state_part_in_r²SCAN_eV": 0.84, "final-state_part_in_r²SCAN_eV": -3.46}], "in_r²SCAN": {"bader_charge_without_and_with_the_hole_e": [1.48, 0.61], "species'_gain_of_bader_electrons_with_the_hole": 1.04, "correction_for_the_hole's_images_already_included_eV": 0.0}}, {"line": "Cl 2p3/2", "atom": "Cl2", "which_is": "Cl in PCl3, bonded to P", "atoms_like_it_with_itself": 3, "bond_lengths_ang": {"P": [2.06]}, "height_over_the_clean_face's_outermost_heavy_atom_ang": 3.2, "binding_energy_eV": {"r²SCAN": 199.31, "RPBE": 199.25, "PBEsol": 199.23}, "shifts": [{"from": "free PCl3's Cl bonded to P", "eV": {"r²SCAN": -2.23, "RPBE": -2.44, "PBEsol": -2.23}, "initial-state_part_in_r²SCAN_eV": 0.49, "final-state_part_in_r²SCAN_eV": -2.72}], "in_r²SCAN": {"bader_charge_without_and_with_the_hole_e": [-0.52, 0.02], "species'_gain_of_bader_electrons_with_the_hole": 0.74, "correction_for_the_hole's_images_already_included_eV": -0.02}}, {"line": "Cu 2p3/2", "atom": "Cu3", "which_is": "surface Cu bonded to 9 Cu, and to P of the species", "atoms_like_it_with_itself": 1, "bond_lengths_ang": {"Cu": "2.52 to 2.54", "species P": [2.18]}, "height_over_the_clean_face's_outermost_heavy_atom_ang": 0.1, "binding_energy_eV": {"r²SCAN": 933.31, "RPBE": 933.3, "PBEsol": 933.28}, "shifts": [{"from": "the substrate's own line", "eV": {"r²SCAN": 0.51, "RPBE": 0.49, "PBEsol": 0.47}, "initial-state_part_in_r²SCAN_eV": 0.71, "final-state_part_in_r²SCAN_eV": -0.2}], "in_r²SCAN": {"bader_charge_without_and_with_the_hole_e": [-0.02, 0.47], "correction_for_the_hole's_images_already_included_eV": 0.0}}], "agreement_of_the_functionals": {"shifts_whose_sign_they_agree_on": 3, "shifts_whose_sign_they_disagree_on": 0, "their_mean_span": "0.16 eV, or 9% of the shifts' mean size"}, "clean_face's_top_atoms'_binding_energies_in_r²SCAN_eV": ["Cu bonded to 9 Cu, 0.0 Å deep: 932.48", "Cu bonded to 12 Cu, 2.0 Å deep: 932.77"], "structure": {"about": "In Å, with z along the outward normal. The atoms with lines are numbered, and the rest of the species and the slab's nearest atoms follow.", "cell_ang": [[10.07, 0.0, 0.0], [-5.035, 8.721, 0.0], [0.0, 0.0, 20.0]], "atoms": ["P1 0.00 0.00 0.00", "Cl2 -1.83 0.01 0.95", "Cu3 -0.02 0.01 -2.18", "Cl 0.91 -1.59 0.96", "Cl 0.92 1.58 0.96", "Cu -1.25 0.73 -4.26", "Cu 0.00 -1.44 -4.26", "Cu 1.25 0.73 -4.26", "Cu -1.28 2.22 -2.25", "Cu 1.26 -2.19 -2.25", "Cu 1.25 2.22 -2.25", "Cu 2.53 0.01 -2.26", "Cu -1.29 -2.19 -2.26", "Cu -2.56 0.01 -2.24", "Cu 0.00 2.91 -4.27", "Cu -2.52 -1.44 -4.27", "Cu 2.51 -1.45 -4.27"]}, "run_times": ["the ground state of a slab in VASP, in PBEsol and then RPBE and then r²SCAN (68 atoms): 2,533 s on 16 vCPUs (AMD EPYC).", "a core hole of a slab in VASP, in PBEsol and then RPBE and then r²SCAN, 3 runs (68 atoms): 2,404 to 3,291 s each on 16 vCPUs (AMD EPYC)."]}